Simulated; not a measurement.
{"formula": "Na4Zn2GeSi", "space_group": "Amm2", "property": "orbital make-up of the electronic states", "method": {"name": "r²SCAN, with Löwdin's projections of the states", "program": "our DFT code", "known_error": "In our tests on 61 crystals, our DFT code and VASP agreed within 0.05 eV on a centre and 1 point on a share nine times in ten, but another choice of orbitals often changes a share by 10 to 60% of itself, and typically moves a centre by 0.1 eV, or by 0.3 for an early metal's d and 0.7 for a metal's p."}, "notes": ["Our DFT code projects the states on free atoms' orbitals, made orthogonal by Löwdin's method, and our own script averages over energy, so counts and shares are approximate.", "A shell's centre is the mean energy of the middle 80% of its filled states, over all its element's atoms, and its marks are the means around their 10% and 90% points. Its count includes its share of the bonds, so a formally empty shell has one too.", "In our tests against measurement (in arXiv:1505.05245 and arXiv:2007.11150), r²SCAN put the d states of Zn and Cd 1.6 to 3.2 eV too high.", "Energies are from the Fermi level, and states are counted down to −17 eV. A shell may have gaps between its marks, so its centre is a mean and needn't be a level. Weight in a distant band can pull a mark far out, and the centre too.", "Densities of states are of both spins, and are converged to about 5%, except beside narrow peaks and in dips. Those at the Fermi level are averaged over about 0.1 eV, so beside a steep edge they take in its tail."], "caution": "Some of these results are doubtful; see the notes after them.", "structure": {"cell": {"a": 5.423, "b": 9.13, "c": 7.352}, "sites": [["Na", "4d", 0, 0.1739, 0], ["Na", "4e", 0.5, 0.1739, 0.2834], ["Zn", "4c", 0.2507, 0, 0.6443], ["Ge", "2a", 0, 0, 0.3752], ["Si", "2b", 0.5, 0, 0.9059]], "relaxed_in": "r²SCAN", "starting_structure": "a calculated one from the Open Quantum Materials Database"}, "values": {"filled_shells": {"Zn 3d": {"electrons_per_atom": 10.0, "centre_eV": -7.52, "lower_mark_eV": -8.0, "upper_mark_eV": -7.2}, "Ge 4s": {"electrons_per_atom": 1.7, "centre_eV": -7.96, "lower_mark_eV": -9.5, "upper_mark_eV": -3.7}, "Ge 4p": {"electrons_per_atom": 4.0, "centre_eV": -1.72, "lower_mark_eV": -4.0, "upper_mark_eV": -0.7}, "Si 3p": {"electrons_per_atom": 4.0, "centre_eV": -1.77, "lower_mark_eV": -4.2, "upper_mark_eV": -0.7}}, "states_at_the_fermi_level_per_eV_per_atom": 0.058, "mean_states_per_eV_per_atom_in_ranges_from_the_fermi_level": {"−1.5 to 0 eV": 0.41, "−0.3 to 0 eV": 0.043, "0 to 0.3 eV": 0.095, "0 to 1.5 eV": 0.17}, "shares_at_the_fermi_level_percent": {"Si 3p": 22, "Ge 4p": 22, "Ge 4s": 1, "Zn 3d": 1, "the rest": 55}, "states_at_the_fermi_level_per_eV_per_atom_of_its_element": {"Zn 3d": 0.001, "Ge 4s": 0.003, "Ge 4p": 0.1, "Si 3p": 0.1}}, "ground_state": {"method": "r²SCAN", "program": "our DFT code", "energy_above_hull_meV_per_atom": 0, "magnetic_order": "none"}, "notes_on_the_results": {"notes": ["Within 1.5 eV of the Fermi level the density of states, per eV and atom and averaged over about 0.1 eV, is highest (0.81) at −0.85 eV. It stays above half of that from −1.83 to −0.58 eV, which reaches beyond those 1.5 eV. Within 1.5 eV of the Fermi level it is lowest (0.037) at −0.10 eV.", "The rest of the states lies in shells that aren't named, such as most elements' outer s, or in no orbital, as between the atoms. At the Fermi level it is so large that the named shells are a poor description. Most metals' empty p shells aren't projected on, so their neighbours' counts and shares take in part of that weight.", "The remaining notes are on the crystal's structure and ground state.", "The ground state's bands, in r²SCAN, touch or overlap only slightly, and that functional can close a real gap."]}, "run_times": {"this_property": ["Our DFT code, r²SCAN single point with density of states (8 atoms, 252 k-points, 12×12×12 k-mesh for the density of states): 47 s on 16 vCPUs (Intel Xeon)."]}}